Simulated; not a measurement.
{"formula": "Fe6Ge2Si", "space_group": "P-62m", "property": "optical response and colour of a metal", "method": {"name": "r²SCAN", "program": "dft", "known_error": "In our tests on 21 metals, its reflectance near 633 nm missed the measured one by 4 percentage points in the median, but by 19 to 28 in copper, TiN and AuAl₂, and in an earlier test by 38 in VN."}, "notes": ["The spectrum is that of independent particles, without local fields or spin–orbit coupling. The free electrons' damping isn't calculated, but taken as 0.1 eV. The transitions between bands are smeared by 0.1 eV, and their lifetimes, which would smooth peaks and dips, are left out.", "A reflectance is a flat surface's at normal incidence, and the colour is that of its mirror reflection in daylight. They and ε are means over polarisations. The film is free-standing and has that mean ε, and the sunlight is AM1.5G. The sphere is far smaller than the wavelength, and a value for a range is a mean over photon energy.", "These are the figures of the magnetic order that is given, and can change much with that order. The plasma energy and colour can be far off if the moments are false.", "The lowest plasmon is taken as the first energy at which ε₁ rises through zero with an ε₂ under 2, or under 5 if that zero is sharp. The strongest peak of energy loss can lie far higher. Over 8 eV ε₁ often grazes zero, so the plasmon can be many eV wide, and another zero could have counted. Its energy hasn't been tested against measurement.", "The remaining notes are on the crystal's structure and ground state.", "r²SCAN puts the magnetic metals Cr, Fe and Co too low in energy beside many of their compounds, so one that has been made can seem unstable, most of all where that element is among its competing phases.", "r²SCAN can give a metal moments that are too large, or that the real one lacks, and can choose the wrong order."], "structure": {"cell": {"a": 6.446, "c": 3.04}, "sites": [["Fe", "3f", 0.262, 0, 0], ["Fe", "3g", 0.6151, 0, 0.5], ["Ge", "2c", "1/3", "2/3", 0], ["Si", "1b", 0, 0, 0.5]], "relaxed_in": "r²SCAN", "starting_structure": "a calculated one from the Open Quantum Materials Database"}, "values": {"unscreened_plasma_energy_of_free_electrons_eV": 3.35, "least_unscreened_plasma_energy_over_polarisations_eV": 3.18, "polarisation_of_plasmon_and_onset": "along c", "lowest_plasmon_eV": 21.0, "interband_onset_eV": null, "reflectance_percent": {"450 nm": 52, "550 nm": 60, "633 nm": 62, "650 nm": 62}, "permittivity_at_633_nm": {"ε1": -4.9, "ε2": 27}, "interband_ε2": {"0.5 eV": 38, "0.75 eV": 40, "1 eV": 51, "1.25 eV": 41, "1.5 eV": 34, "2 eV": 26, "3 eV": 12, "5 eV": 9.0}, "plasmonic_quality_−ε1/ε2_at_633_nm": 0.18, "colour_CIELAB": {"L*": 82, "a*": 0, "b*": 7, "C*": 7}, "sunlight_absorbed_by_an_opaque_piece_percent": 40, "daylight_through_a_10_nm_film_percent": 21, "width_of_hyperbolic_range_eV": 0.0, "absorption_of_a_small_sphere_in_water_um2_per_um3": {"400 to 700 nm": 16, "700 to 1350 nm": 3.8}, "mean_interband_ε2_from_800_to_2500_nm": 41}, "ground_state": {"method": "r²SCAN", "program": "dft", "energy_above_hull_meV_per_atom": 53, "magnetic_order": "ferromagnetic"}, "notes_on_the_results": {"notes": ["The free electrons' plasma energy is 3.35 eV (3.2 across c and 3.7 along c). The plasmon is given for light polarised along c, where the crystal conducts best. That polarisation's ε₁ first rises through zero at 0.58 eV, but with an ε₂ of 43 that is too damped to count as a plasmon. The lowest zero that is sharp, or has little loss, is the plasmon at 21.00 eV.", "Up to 8 eV, the mean ε₂ of the transitions between bands has a local peak of 51 at 1.0 eV. For light polarised along c, the ε₂ of the transitions between bands is already over 1 at 0.3 eV, the lowest energy that is looked at, so no onset is given. A clear window, in which it stays under 1 just above the plasmon, is looked for only where the plasmon lies under 5 eV.", "The absorption of a small sphere of it in water has no strong, clear peak between 0.5 and 5 eV, but rises to 42 μm² per μm³ by 5 eV. The sphere's plasmon needs ε₁ near −3.5 and a small ε₂.", "From 5.32 eV to 6.04 eV, ε₁ is negative for one polarisation and positive for another, and that is the widest of several such stretches. But to count as hyperbolic it has to be larger in size than ε₂ in both, and no such range is 0.05 eV wide. Within that stretch it comes nearest at 5.60 eV, where ε is −1.0 + 8.8i across c and 1.4 + 9.7i along c."]}, "run_times": {"this_property": ["r²SCAN single point with independent-particle optics (9 atoms, 1,024 k-points, 66 empty bands, spin-polarised): 51 min on 4 vCPUs (AMD EPYC)."]}}